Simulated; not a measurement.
{"step": "CH3CC* → CH3C* + C*", "face": "γ-TiAl(110)", "about": "Part of a network of reactions for the thermal atomic layer deposition of TiAl on itself. The slab was cut from the crystal at rev-vdW-DF2's lattice (a = 2.808, c = 4.064 Å), and is 8.4 Å thick, with its lowest 57% of atoms held and Al outermost. Its indices are those of the usual four-atom cell, whose a is √2 times that one. In rev-vdW-DF2 it had the lowest surface energy, by only 1 to 3%, of 8 endings of 5 low-index faces that aren't polar, each in its smallest cell, at chemical potentials midway between those of the film's equilibria with its two neighbouring solids. In rev-vdW-DF2's tests of this slab with Cl, CO and an adatom, a finer k-mesh than the energies' moved an energy of adsorption by up to 0.02 eV (1.3%), a wider cell (where the site was the same) by 0.02 eV (1.4%), and more held layers by 0.09 eV (6.0%), where the percentages are of those energies' mean size. The film is taken to be this form of the crystal, though it may grow in another, or be amorphous. The clean slab has no moment in rev-vdW-DF2, but r²SCAN+rVV10 has a magnetic state that is 5 meV an atom lower, which isn't used.", "method": "Plane-wave PAW DFT in our DFT code. rev-vdW-DF2 made the structures and vibrations, from starts that learned potentials proposed, and r²SCAN+rVV10, optB88-vdW and RPBE are single points on those structures. optB88-vdW is close kin to rev-vdW-DF2, so their agreement shows little, and RPBE has no dispersion, so it binds large fragments too weakly. A star marks what is adsorbed. Each fragment is alone in its cell on a clean face, where a film that grows is crowded and rough. Energies are electronic, with no zero-point energy unless they say so. The slab is Al48Ti36, with its lowest 48 atoms held, in a cell of 1.37 nm² by 25 Å, with a dipole correction. Its k-mesh is 2×2 shifted for structures and 3×3 for energies, which are extrapolated from a Gaussian smearing of 0.2 eV. Each energy had a search for lower electronic states. rev-vdW-DF2's also tested for a magnet, and the other methods have spin only where it found one. Wavenumbers are with the slab held still, so by the reduced mass the stretch of a bond to one of its atoms is too low, by up to about half where that atom is much the lighter. Reactants and products are each at their lowest found, and apart, from runs that aren't among those timed here. Atoms count as bonded within 1.22 times the sum of their covalent radii plus 0.1 Å, and hollows of different stacking aren't told apart.", "search": "The learned potential PET-MAD began 18 scans and 40 guesses with the bonds half made, and refined the lowest, which it also tried at 24 other places. Another learned potential climbed from 32 copies of the lowest tops. DFT tried 3 of the lowest paths, and a lower one may exist. Moves between sites and conformers are taken to be faster than the step. One calculator jumped between all these structures, which is the likely cause of any warning on its trajectory's energy.", "known_errors": ["Against 15 barriers of small molecules on Ru, Rh, Ir and NiAl, derived from measurements (three are those of functionals that match molecular beams, one of them RPBE), the mean absolute error was 0.41 eV (46% of the mean size) in rev-vdW-DF2, 0.50 (55%) in r²SCAN+rVV10, 0.35 (39%) in optB88-vdW and 0.16 (18%) in RPBE. On average rev-vdW-DF2 put the 7 from the gas 0.56 eV (77%) too low, the 5 splittings on the surface 0.29 eV (31%) too low and the 3 recombinations 0.28 eV (22%) too high. In rev-vdW-DF2, 29 differences between them of over 0.2 eV (0.87 on average) were 58% off, and 86% had the right sign. So rev-vdW-DF2 missed our pass mark (0.2 eV and 25%, with differences under 50% off and 85% right in sign). RPBE met it. Trends between faces are barely tested. No measured case had a halogen, a precursor or a large ligand, or was on Mo or a silicide.", "A random 162 steps were searched again on PET-MAD alone, about three times as hard and from another seed. In rev-vdW-DF2 its top was over 0.1 eV lower (about 14% of a typical barrier) in 24, and that much higher in 11. Only 10 of the lower ones were converged saddles that lead to the products, and those were at most 0.5 eV lower.", "As a test of the program alone, VASP made r²SCAN+rVV10 single points on the same structures for 1099 steps of smaller fragments without spin. Its barriers differed from our DFT code's by a mean 0.004 eV (0.6% of their mean size), and by at most 0.03."], "outcome": "The top is a saddle that was converged on DFT's forces, with a negative curvature along its mode. DFT relaxations from its two sides gave the structures before and after it. Those could stop at 0.05 eV/Å, so either may be a shelf and no true minimum.", "top_above_the_reactants_eV": {"rev-vdW-DF2": 1.2, "r²SCAN+rVV10": 1.28, "optB88-vdW": 1.16, "RPBE": 1.3, "range": "0.14 eV, 11% of their mean size (0.12 eV without RPBE)"}, "reaction_energy_eV": {"rev-vdW-DF2": 0.1, "r²SCAN+rVV10": 0.01, "optB88-vdW": 0.05, "RPBE": 0.2, "range": "0.19 eV, of values near zero (0.09 eV without RPBE)", "signs": "too near zero to tell"}, "rates": {"about": "By transition-state theory, at kT/h over the highest in free energy of the top and the two sides, with no tunnelling, diffusion or count of equivalent paths. Where two fragments meet, a constant is per site, and is to be multiplied by both coverages. The adsorbate's atoms vibrate harmonically on a rigid slab, with imaginary modes and those under 50 cm⁻¹ raised to that, which understates the entropy of what is loosely bound.", "°C": [200, 300, 400], "forward": {"rev-vdW-DF2_zero_point_change_to_the_top_eV": -0.07, "rev-vdW-DF2_prefactor_over_the_top_at_300_°C_per_s": "7.1e+12", "log10_rate_constant_per_s": {"rev-vdW-DF2": [0.8, 2.9, 4.5], "r²SCAN+rVV10": [-0.1, 2.2, 3.8], "optB88-vdW": [1.1, 3.2, 4.7], "RPBE": [-0.3, 2.1, 3.7], "range": [1.4, 1.1, 1.0], "range_without_RPBE": [1.2, 1.0, 0.9]}}, "backward": {"rev-vdW-DF2_zero_point_change_to_the_top_eV": -0.02, "rev-vdW-DF2_prefactor_over_the_top_at_300_°C_per_s": "1.7e+12", "log10_rate_constant_per_s": {"rev-vdW-DF2": [0.7, 2.7, 4.2], "r²SCAN+rVV10": [-1.2, 1.2, 2.9], "optB88-vdW": [0.5, 2.6, 4.0], "RPBE": [0.8, 2.8, 4.2], "range": [2.0, 1.6, 1.3], "range_without_RPBE": [1.9, 1.5, 1.3]}}}, "in_rev-vdW-DF2": {"apart": {"CH3CC*": "C to 2 Al and 2 Ti; C to 2 Al and 1 Ti", "C*": "C to 2 Al and 2 Ti", "CH3C*": "C to 2 Al and 2 Ti"}, "along_the_path": {"before": {"eV_against_the_top_on_the_structures_mesh": -1.19, "parting_C1–C2_Å": 1.43, "bonded": "C to 2 Al and 2 Ti; C to 2 Al and 1 Ti"}, "top": {"eV_against_the_top_on_the_structures_mesh": 0.0, "parting_C1–C2_Å": 2.1, "bonded": "C to 2 Al and 2 Ti (×2)"}, "after": {"eV_against_the_top_on_the_structures_mesh": -0.98, "parting_C1–C2_Å": 3.17, "bonded": "C to 2 Al and 2 Ti (×2)"}}, "at_the_top": {"bonds_to_the_slab_Å": {"C1–Ti(s)": [1.99, 2.26], "C1–Al(s)": [2.06, 2.06], "C2–Al(s)": [2.16, 2.16], "C2–Ti(s)": [2.25, 2.29]}, "own_bonds_Å": {"C2–C3": 1.54, "C3–H4": 1.11, "C3–H5": 1.1, "C3–H6": 1.11}, "bader_charge_e": -3.27, "bader_charges_e": {"C1": -1.88, "C2": -1.41, "C3": 0.02, "H4": -0.01, "H5": 0.01, "H6": -0.01}, "work_function_eV": {"clean": 4.29, "with_it": 4.12}, "d_band_centre_of_the_bonded_atoms_when_clean_eV": 1.13, "largest_move_of_a_slab_atom_Å": 0.22, "wavenumbers_cm-1": "410i 161 162 244 306 339 407 508 513 968 994 996 1344 1409 1415 2862 2898 2973", "structure_Å": "C1 0.00 0.00 0.18; C2 0.00 -2.09 0.44; C3 0.00 -2.07 1.98; H4 0.88 -1.55 2.40; H5 0.00 -3.11 2.35; H6 -0.88 -1.56 2.40; Ti(s) 0.00 -1.01 -1.54; Ti(s) 0.00 1.74 -1.27; Al(s) 2.02 0.38 0.14; Al(s) -2.02 0.39 0.14; Ti(s) 0.00 -3.69 -1.20; Al(s) 2.10 -2.41 0.04; Al(s) -2.10 -2.41 0.04"}}, "run_times": ["a search for a fragment's poses with the learned potential PET-MAD (90 atoms): 860 s on 16 vCPUs (Intel Xeon).", "a search for a step's saddles with the learned potential PET-MAD (90 atoms): 781 s on 16 vCPUs (Intel Xeon).", "rev-vdW-DF2 search for a saddle and its ends in our DFT code, with the learned potential PET-MAD choosing the steps, 2 runs (90 atoms): 447 to 874 s each on 16 vCPUs (AMD EPYC).", "rev-vdW-DF2 relaxation of a slab in our DFT code (84 atoms): 24 s on 16 vCPUs (AMD EPYC).", "rev-vdW-DF2 single point on a slab in our DFT code, with a search for lower electronic states, 3 runs (84 to 90 atoms): 22 to 1,268 s each on 16 vCPUs (AMD EPYC, Intel Xeon).", "r²SCAN+rVV10 single point on a slab in our DFT code, with a search for lower electronic states, 2 runs (84 to 90 atoms): 85 to 440 s each on 16 vCPUs (AMD EPYC, Intel Xeon).", "optB88-vdW single point on a slab in our DFT code, with a search for lower electronic states, 2 runs (84 to 90 atoms): 35 to 70 s each on 16 vCPUs (AMD EPYC).", "RPBE single point on a slab in our DFT code, with a search for lower electronic states, 2 runs (84 to 90 atoms): 26 to 31 s each on 16 vCPUs (AMD EPYC).", "searches for saddles and their ends with a learned potential, and not DFT (90 atoms): 48 s on one shared H100.", "rev-vdW-DF2 force constants of an adsorbate by finite differences in our DFT code (90 atoms): 443 s on 16 vCPUs (AMD EPYC)."]}